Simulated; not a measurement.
{"title": "Te in place of P, by its depth in InP(110)", "sort": "surface segregation", "process": "epitaxy on InP from the vapour, or its doping, pretreatment or contamination", "equation": "Te (deep) + P (shallow) → Te (shallow) + P (deep)", "surface": "InP(110): unreconstructed, and the face of cleavage rather than the usual one of growth. It is clean.", "series": [{"series": "surface segregation, as the dopant changes (its sublattice: anion sites; crystal: InP; face: (110); cover: none)", "what_changes": "the dopant", "here": "Te"}, {"series": "surface segregation, as the face changes (dopant: Te; its sublattice: anion sites; crystal: InP; cover: none)", "what_changes": "the face", "here": "(110)"}, {"series": "surface segregation, as the crystal changes (dopant: Te; its sublattice: anion sites; face: (110); cover: none)", "what_changes": "the crystal", "here": "InP"}], "method": {"slab": "The slab has 9 atomic layers, and was built at the bulk's r²SCAN+rVV10 lattice constants. Its lowest layer is held, as is the underside's ending of H. The top's reconstruction and cover were chosen, and weren't tested against others. The dopant was relaxed from the lattice's sites, and from those with four neighbours in the lattice also with one bond stretched. No other form, such as an interstitial, was searched for. For this record DFT relaxed all but the 24 held atoms of the slab's 120 (In₅₄P₅₃H₁₂Te), in a periodic cell of 12.49 by 11.77 Å at 90° (1.47 nm²) that is 30 Å high.", "dft": "Plane-wave PAW DFT in our DFT code, with a cutoff of 510 eV (around which the plane waves fade out), a 2×2 mesh of k-points shifted from Γ by 0.5 and 0.5 of a step, Gaussian smearing of 0.02 eV and a dipole correction. Structures were converged on r²SCAN+rVV10's own forces, to 0.03 eV/Å unless a doubt says otherwise, by our optimiser, in which a learned potential only chooses the next point. Each energy is then a single point with a search for lower electronic states, magnetic ones included. The values in HSE06-D3(BJ), rev-vdW-DF2 and RPBE are such single points on r²SCAN+rVV10's structures, and not those methods' own minima or saddles. RPBE has no dispersion term, so can put a state that dispersion binds, as it does a large adsorbed molecule, far too high. The values on a finer k-mesh are single points on the same structures.", "search": "Each slab was relaxed by DFT from the built lattice, with no search for rebuilt forms, so a lower form may exist.", "warnings": "The optimiser's points go through the program's interface for dynamics, which can warn of a trajectory's energy whenever the search jumps to an unrelated structure. A real change of electronic state at a given structure shows against its single point, and is then listed as a doubt."}, "known_errors": ["This sort of step missed our check against measurements. Against 6 measured segregation enthalpies on Si(001) and Ge(001), r²SCAN+rVV10 was off by 0.29 eV on average (53% of their mean size), and too low in 4. On the same structures the error was 0.30 eV (53%) in HSE06-D3(BJ), 0.26 eV (47%) in rev-vdW-DF2, 0.28 eV (51%) in RPBE. Of 9 differences over 0.3 eV between those cases, r²SCAN+rVV10 had the right sign in 8, and was off by 0.39 eV (72%) on average. The references are all one laboratory's, from growth that may not have reached equilibrium, and no compound was checked.", "On our structures, mostly of non-metals, VASP's single points repeated 133 of r²SCAN+rVV10's barriers to 0.008 eV on average (1% of their mean size), and 159 reaction energies to 0.012 eV (1%). A finer k-mesh moved such values by under 0.01 eV on average (under 1%), and by 0.17 eV at most.", "Segregation energies can depend more on the k-mesh than that average, where the dopant gives a carrier. A dopant can also give its carrier to the surface's own states, and its energy then needn't have levelled off by the deep reference's layer.", "Energies are electronic ones, extrapolated to no smearing, with no zero-point, thermal or entropy terms and no spin–orbit coupling. They hold for this slab and coverage, and the slab's size wasn't varied for this case."], "doubts": ["Some of these results are doubtful; see the notes after them."], "values": [{"quantity": "segregation energy to the top atomic layer", "definition": "The neutral slab's energy with the Te atom there, less that with it in the sixth atomic layer, so it's negative where the shallower site is favoured. There is one Te atom to 147 Å² of the face, so neither state is the dilute bulk's. A state whose carrier was spread out was also relaxed from the structure and moments of one in which it's trapped.", "eV": {"r²SCAN+rVV10": -1.38, "HSE06-D3(BJ)": -1.35, "rev-vdW-DF2": -1.19, "RPBE": -1.28, "r²SCAN+rVV10 on a finer k-mesh": -1.17}, "agreement": "The slab's 3 methods with dispersion agree on the sign, and span 0.19 eV, or 14% of r²SCAN+rVV10's value. RPBE, without dispersion, has the same sign as r²SCAN+rVV10."}, {"quantity": "segregation energy to the second atomic layer", "definition": "As for the value before, at this site.", "eV": {"r²SCAN+rVV10": -0.57, "HSE06-D3(BJ)": -0.54, "rev-vdW-DF2": -0.45, "RPBE": -0.58, "r²SCAN+rVV10 on a finer k-mesh": -0.36}, "agreement": "The slab's 3 methods with dispersion agree on the sign, and span 0.12 eV, or 21% of r²SCAN+rVV10's value. RPBE, without dispersion, has the same sign as r²SCAN+rVV10."}, {"quantity": "segregation energy to the third atomic layer", "definition": "As for the value before, at this site.", "eV": {"r²SCAN+rVV10": -0.44, "HSE06-D3(BJ)": -0.4, "rev-vdW-DF2": -0.34, "RPBE": -0.46, "r²SCAN+rVV10 on a finer k-mesh": -0.23}, "agreement": "The slab's 3 methods with dispersion agree on the sign, and span 0.10 eV, or 23% of r²SCAN+rVV10's value. RPBE, without dispersion, has the same sign as r²SCAN+rVV10."}, {"quantity": "segregation energy to the fourth atomic layer", "definition": "As for the value before, at this site.", "eV": {"r²SCAN+rVV10": -0.21, "HSE06-D3(BJ)": -0.18, "rev-vdW-DF2": -0.13, "RPBE": -0.23, "r²SCAN+rVV10 on a finer k-mesh": -0.01}, "agreement": "The slab's 3 methods with dispersion agree on the sign, and span 0.08 eV, or 38% of r²SCAN+rVV10's value. RPBE, without dispersion, has the same sign as r²SCAN+rVV10."}], "notes": ["HSE06-D3(BJ)'s values are less sure, since the program warned of the state “Te in the sixth atomic layer” (gap may close)."], "states": {"about": "All of these are r²SCAN+rVV10's, unless a key names another method. An atom's number is its place in the cell, and a bonded neighbour is any atom within about 1.3 times the sum of the covalent radii, which at a saddle can be a mere contact. Atoms' moments are Hirshfeld's. A slab's gap and edges are those of the whole thin slab at its k-points, surface states and underside included, so they aren't the material's own. Those points omit Γ, so they can overstate even the slab's gap, and serve only to compare states. The dipole is the whole cell's, and is positive where its positive end is on top.", "each": [{"state": "Te in the top atomic layer", "formula": "In₅₄P₅₃H₁₂Te", "forms_relaxed_by_dft": 1, "bonded_neighbours_Å": {"Te4": "In7 2.78, In16 2.83, In8 2.95"}, "bader_charges_e": {"Te4": -0.61}, "moments_muB": {"cell": 1.0, "In8": 0.51, "P5": 0.11}, "gap_eV": {"r²SCAN+rVV10": 0.9, "HSE06-D3(BJ)": 1.15}, "band_edges_from_the_vacuum_eV": {"r²SCAN+rVV10": {"highest_filled": -4.68, "lowest_empty": -3.78}, "HSE06-D3(BJ)": {"highest_filled": -4.74, "lowest_empty": -3.59}}, "dipole_e_Å": -0.04, "positions_Å": "Te4 2.10 4.17 24.45; In7 -0.21 5.48 23.62; In8 4.45 5.94 24.23; In16 2.09 2.79 21.97"}, {"state": "Te in the second atomic layer", "formula": "In₅₄P₅₃H₁₂Te", "forms_relaxed_by_dft": 2, "bonded_neighbours_Å": {"Te20": "In22 2.83, In23 2.83, In32 2.83, In8 3.00"}, "bader_charges_e": {"Te20": -0.66}, "moments_muB": {"cell": 1.0, "In8": 0.51, "P4": 0.12, "P5": 0.12}, "gap_eV": {"r²SCAN+rVV10": 0.87, "HSE06-D3(BJ)": 1.13}, "band_edges_from_the_vacuum_eV": {"r²SCAN+rVV10": {"highest_filled": -4.7, "lowest_empty": -3.83}, "HSE06-D3(BJ)": {"highest_filled": -4.76, "lowest_empty": -3.64}}, "dipole_e_Å": -0.14, "positions_Å": "In8 4.16 5.40 24.60; Te20 4.16 7.13 22.16; In22 1.94 8.88 22.11; In23 6.38 8.88 22.11; In32 4.16 5.67 19.74"}, {"state": "Te in the third atomic layer", "formula": "In₅₄P₅₃H₁₂Te", "forms_relaxed_by_dft": 2, "bonded_neighbours_Å": {"Te28": "In40 2.83, In32 2.85, In31 2.85, In16 2.96"}, "bader_charges_e": {"Te28": -0.69}, "moments_muB": {"cell": 1.0, "In7": 0.48}, "gap_eV": {"r²SCAN+rVV10": 0.66, "HSE06-D3(BJ)": 0.86}, "band_edges_from_the_vacuum_eV": {"r²SCAN+rVV10": {"highest_filled": -4.48, "lowest_empty": -3.82}, "HSE06-D3(BJ)": {"highest_filled": -4.49, "lowest_empty": -3.64}}, "dipole_e_Å": -0.31, "positions_Å": "In16 2.06 2.72 22.53; Te28 2.07 4.27 20.02; In31 -0.22 5.97 19.94; In32 4.37 5.95 19.93; In40 2.08 2.71 17.65"}, {"state": "Te in the fourth atomic layer", "formula": "In₅₄P₅₃H₁₂Te", "forms_relaxed_by_dft": 2, "bonded_neighbours_Å": {"Te44": "In56 2.82, In47 2.84, In46 2.84, In32 2.89"}, "bader_charges_e": {"Te44": -0.67}, "moments_muB": {"cell": 1.0, "In8": 0.48}, "gap_eV": {"r²SCAN+rVV10": 0.57, "HSE06-D3(BJ)": 0.74}, "band_edges_from_the_vacuum_eV": {"r²SCAN+rVV10": {"highest_filled": -4.46, "lowest_empty": -3.89}, "HSE06-D3(BJ)": {"highest_filled": -4.47, "lowest_empty": -3.73}}, "dipole_e_Å": -0.46, "positions_Å": "In32 4.16 5.62 20.25; Te44 4.16 7.25 17.86; In46 1.87 8.92 17.89; In47 6.45 8.92 17.89; In56 4.16 5.63 15.55"}, {"state": "Te in the sixth atomic layer", "formula": "In₅₄P₅₃H₁₂Te", "forms_relaxed_by_dft": 3, "bonded_neighbours_Å": {"Te68": "In80 2.83, In70 2.85, In71 2.85, In56 2.87"}, "bader_charges_e": {"Te68": -0.68}, "moments_muB": {"cell": 0.94}, "gap_eV": {"r²SCAN+rVV10": 0.05, "HSE06-D3(BJ)": 0.09}, "dipole_e_Å": -0.49, "positions_Å": "In56 4.16 5.60 16.08; Te68 4.16 7.25 13.74; In70 1.85 8.92 13.70; In71 6.47 8.92 13.70; In80 4.16 5.63 11.42"}]}, "notes_on_the_results": {"doubts": ["In the deep reference the dopant's carrier is spread out, while with the dopant in some shallower sites it's trapped on one other atom. Those values include that trapping, which a hybrid tends to favour.", "The repeat by r²SCAN+rVV10 on a finer k-mesh moves the segregation energy to the top atomic layer, segregation energy to the second atomic layer, segregation energy to the third atomic layer and segregation energy to the fourth atomic layer by over 0.15 eV."]}, "run_times": ["r²SCAN+rVV10 relaxation in our DFT code, with the learned potential PET-MAD choosing the steps, 10 runs (120 atoms): 522 to 1,779 s each on 16 vCPUs (AMD EPYC, Intel Xeon).", "r²SCAN+rVV10 single point in our DFT code, with a search for lower electronic states, 10 runs (120 atoms): 272 to 782 s each on 16 vCPUs (AMD EPYC, Intel Xeon).", "rev-vdW-DF2 single point in our DFT code, with a search for lower electronic states, 5 runs (120 atoms): 305 to 705 s each on 16 vCPUs (Intel Xeon).", "RPBE single point in our DFT code, with a search for lower electronic states, 5 runs (120 atoms): 185 to 419 s each on 16 vCPUs (AMD EPYC, Intel Xeon).", "HSE06-D3(BJ) single point in our DFT code, with a search for lower electronic states, 5 runs (120 atoms): 31 to 34 s each on one H100.", "r²SCAN+rVV10 single point in our DFT code, with a search for lower electronic states, 5 runs (120 atoms): 341 to 937 s each on 60 vCPUs (AMD EPYC)."]}